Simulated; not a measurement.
{"series": "HfO2 with 1 Y on cation sites and 1 X on cation sites, in a cell of 32 formula units, stress-free", "what_changes": "the element X", "about": "These values are gathered from the members' own records, and the series may have further members that aren't given here. A pair of members is compared in the methods that have both. The methods disagree on it if two put it in opposite orders, each by more than any stated margin, and it's otherwise too close to tell if one is within that margin. Signs are counted likewise. A percentage is null where the mean size is within the margin. Agreement between methods doesn't show that they're right.", "quantities": [{"quantity": "the monoclinic (P2₁/c) phase's energy over the polar phase's, in meV per formula unit", "methods_and_checks": ["DFT, from structures that the learned potential PET-MAD proposed. Each semilocal functional has its own relaxations, and any other method is a single point on those of r²SCAN+rVV10. The nearest checks against measurements follow, for r²SCAN+rVV10. The tetragonal phase's energy over the monoclinic's at 0 K, against the heats of that change in hot HfO2 and ZrO2: 28% too high on 2 values (mark 30%); the change is 98% off. This missed our marks. Whether the dopants with which one lab found a high remanent polarisation (Y, La, Sr, Ba, Nd, Sm and Er) favour polar over monoclinic HfO2, at 6.25%, more than those with a low one (Al, Ga, In, Mg, Co and Ni): 42 of 42 pairs go the right way. This met our marks. The order within either group wasn't tested. Which way HfO2's phases move with more Y, Sr, Ba, Mg or Ce, against experiment: 5 of 6 go the right way. This met our marks. The wrong one is Mg's."], "members": [{"member": "Nb", "r²SCAN+rVV10": -40.5, "r²SCAN": -57.5, "PBEsol": -57.2, "LDA": -46.2, "HSE06": -65.1}, {"member": "Ta", "r²SCAN+rVV10": -40.7, "r²SCAN": -57.8, "PBEsol": -57.5, "LDA": -46.4, "HSE06": -65.6}, {"member": "V", "r²SCAN+rVV10": -37.3, "r²SCAN": -52.6, "PBEsol": -54.4, "LDA": -45.9, "HSE06": -56.7}, {"member": "P", "r²SCAN+rVV10": -36.4, "r²SCAN": -56.1, "PBEsol": -54.5, "LDA": -40.9, "HSE06": -68.5}], "agreement": {"margin": 2.0, "all methods": {"on_each_member's_sign": {"agree": 4, "disagree": 0}, "on_each_pair's_order": {"agree": 0, "disagree": 3, "too_close_to_tell": 3}}, "r²SCAN against r²SCAN+rVV10": {"on_each_member's_sign": {"agree": 4, "disagree": 0}, "on_each_pair's_order": {"agree": 2, "disagree": 0, "too_close_to_tell": 4}, "mean_difference": -17.3, "mean_absolute_difference_as_percent_of_the_mean_size": 44.6, "mean_absolute_difference_in_changes_between_members_as_percent_of_their_mean_size": 82.6}, "PBEsol against r²SCAN+rVV10": {"on_each_member's_sign": {"agree": 4, "disagree": 0}, "on_each_pair's_order": {"agree": 4, "disagree": 0, "too_close_to_tell": 2}, "mean_difference": -17.2, "mean_absolute_difference_as_percent_of_the_mean_size": 44.4, "mean_absolute_difference_in_changes_between_members_as_percent_of_their_mean_size": 28.0}, "LDA against r²SCAN+rVV10": {"on_each_member's_sign": {"agree": 4, "disagree": 0}, "on_each_pair's_order": {"agree": 2, "disagree": 0, "too_close_to_tell": 4}, "mean_difference": -6.12, "mean_absolute_difference_as_percent_of_the_mean_size": 15.8, "mean_absolute_difference_in_changes_between_members_as_percent_of_their_mean_size": 76.4}, "HSE06 against r²SCAN+rVV10": {"on_each_member's_sign": {"agree": 4, "disagree": 0}, "on_each_pair's_order": {"agree": 2, "disagree": 2, "too_close_to_tell": 2}, "mean_difference": -25.2, "mean_absolute_difference_as_percent_of_the_mean_size": 65.2, "mean_absolute_difference_in_changes_between_members_as_percent_of_their_mean_size": 238.5}}}, {"quantity": "the tetragonal (P4₂/nmc) phase's energy over the polar phase's, in meV per formula unit", "methods_and_checks": ["DFT, from structures that the learned potential PET-MAD proposed. Each semilocal functional has its own relaxations, and any other method is a single point on those of r²SCAN+rVV10. The nearest checks against measurements follow, for r²SCAN+rVV10. The tetragonal phase's energy over the monoclinic's at 0 K, against the heats of that change in hot HfO2 and ZrO2: 28% too high on 2 values (mark 30%); the change is 98% off. This missed our marks. Whether the dopants with which one lab found a high remanent polarisation (Y, La, Sr, Ba, Nd, Sm and Er) favour polar over monoclinic HfO2, at 6.25%, more than those with a low one (Al, Ga, In, Mg, Co and Ni): 42 of 42 pairs go the right way. This met our marks. The order within either group wasn't tested. Which way HfO2's phases move with more Y, Sr, Ba, Mg or Ce, against experiment: 5 of 6 go the right way. This met our marks. The wrong one is Mg's."], "members": [{"member": "Nb", "r²SCAN+rVV10": 68.4, "r²SCAN": 69.2, "PBEsol": 63.8, "LDA": 57.6, "HSE06": 63.7}, {"member": "Ta", "note": "Its own record lists a doubt. Of the Hf and Zr that could have eight bonds in the tetragonal cell, fewer keep them in r²SCAN (67%) than in r²SCAN+rVV10 (100%). So that cell has distorted there, and part of the difference between the functionals is one of structure.", "r²SCAN+rVV10": 72.4, "PBEsol": 67.3, "LDA": 60.8, "HSE06": 68.1}, {"member": "V", "note": "Its own record lists a doubt. The cell that is listed as tetragonal is so only on average. It has distorted with the cell's own period, and only 57% of the Hf and Zr that could have eight bonds keep them. An undistorted tetragonal phase would lie higher.", "r²SCAN+rVV10": 34.5, "r²SCAN": 33.6, "PBEsol": 31.7, "LDA": 30.7, "HSE06": 26.1}, {"member": "P", "note": "Its own record lists a doubt. Of the Hf and Zr that could have eight bonds in the tetragonal cell, fewer keep them in r²SCAN (47%) than in r²SCAN+rVV10 (73%). So that cell has distorted there, and part of the difference between the functionals is one of structure.", "r²SCAN+rVV10": -11.3, "PBEsol": -10.8, "LDA": -20.4, "HSE06": -12.7}]}, {"quantity": "the polar phase's gap, in eV", "methods_and_checks": ["DFT, from structures that the learned potential PET-MAD proposed. Each semilocal functional has its own relaxations, and any other method is a single point on those of r²SCAN+rVV10. The gap counts a defect's level. The nearest checks against measurements follow. The HSE06 gap, against a film of Hf0.5Zr0.5O2: 6% too high on 1 value (mark 10%). This met our marks."], "members": [{"member": "Nb", "r²SCAN+rVV10": 3.53, "r²SCAN": 3.54, "PBEsol": 3.12, "LDA": 3.14, "HSE06": 4.64}, {"member": "Ta", "r²SCAN+rVV10": 4.22, "r²SCAN": 4.23, "PBEsol": 3.72, "LDA": 3.71, "HSE06": 5.36}, {"member": "V", "r²SCAN+rVV10": 1.88, "r²SCAN": 1.98, "PBEsol": 1.62, "LDA": 1.55, "HSE06": 3.04}, {"member": "P", "r²SCAN+rVV10": 4.73, "r²SCAN": 4.76, "PBEsol": 4.15, "LDA": 4.1, "HSE06": 5.89}], "agreement": {"margin": 0.03, "all methods": {"on_each_member's_sign": {"agree": 4, "disagree": 0}, "on_each_pair's_order": {"agree": 6, "disagree": 0}}, "r²SCAN against r²SCAN+rVV10": {"on_each_member's_sign": {"agree": 4, "disagree": 0}, "on_each_pair's_order": {"agree": 6, "disagree": 0}, "mean_difference": 0.0375, "mean_absolute_difference_as_percent_of_the_mean_size": 1.0, "mean_absolute_difference_in_changes_between_members_as_percent_of_their_mean_size": 3.1}, "PBEsol against r²SCAN+rVV10": {"on_each_member's_sign": {"agree": 4, "disagree": 0}, "on_each_pair's_order": {"agree": 6, "disagree": 0}, "mean_difference": -0.437, "mean_absolute_difference_as_percent_of_the_mean_size": 12.2, "mean_absolute_difference_in_changes_between_members_as_percent_of_their_mean_size": 11.4}, "LDA against r²SCAN+rVV10": {"on_each_member's_sign": {"agree": 4, "disagree": 0}, "on_each_pair's_order": {"agree": 6, "disagree": 0}, "mean_difference": -0.465, "mean_absolute_difference_as_percent_of_the_mean_size": 13.0, "mean_absolute_difference_in_changes_between_members_as_percent_of_their_mean_size": 11.0}, "HSE06 against r²SCAN+rVV10": {"on_each_member's_sign": {"agree": 4, "disagree": 0}, "on_each_pair's_order": {"agree": 6, "disagree": 0}, "mean_difference": 1.14, "mean_absolute_difference_as_percent_of_the_mean_size": 31.8, "mean_absolute_difference_in_changes_between_members_as_percent_of_their_mean_size": 1.8}}}, {"quantity": "the barrier to uniform reversal by the tetragonal structure, in meV per formula unit", "methods_and_checks": ["DFT, from structures that the learned potential PET-MAD proposed. Each semilocal functional has its own relaxations, and any other method is a single point on those of r²SCAN+rVV10. A barrier is its top over the starting state, so it leaves out the larger climb from any lower structure on the way. Barriers have no measured values. The nearest checks against measurements follow, for r²SCAN+rVV10. The steepest slope of a uniform reversal's energy against its polarisation, on the route where it's least, against the coercive fields along c of (111) HfO2 films with Ce, Y or Zr: 7.7 times as large on 5 values (mark 50%). This missed our marks. Films switch by nuclei and moving walls."], "members": [{"member": "Nb", "r²SCAN+rVV10": 75.0, "r²SCAN": 73.4, "PBEsol": 70.2, "LDA": 70.1, "HSE06": 68.7}, {"member": "Ta", "r²SCAN+rVV10": 78.2, "r²SCAN": 76.4, "PBEsol": 73.5, "LDA": 71.9, "HSE06": 72.2}, {"member": "V", "r²SCAN+rVV10": 55.3, "r²SCAN": 52.8, "PBEsol": 53.0, "LDA": 55.1, "HSE06": 47.3}, {"member": "P", "note": "Its own record lists a doubt. In r²SCAN, the top of the route by the tetragonal structure didn't settle, so it has no value there. The free path reaches the same state as the route by the tetragonal structure over a lower top whose rows are also in step, so that band's barrier may be only an upper bound. The rest of the free path needn't be uniform, though.", "PBEsol": 26.7, "LDA": 29.0, "HSE06": 27.6}]}, {"quantity": "the barrier to uniform reversal across the cation planes, in meV per formula unit", "methods_and_checks": ["DFT, from structures that the learned potential PET-MAD proposed. Each semilocal functional has its own relaxations, and any other method is a single point on those of r²SCAN+rVV10. A barrier is its top over the starting state, so it leaves out the larger climb from any lower structure on the way. Barriers have no measured values. The nearest checks against measurements follow, for r²SCAN+rVV10. The steepest slope of a uniform reversal's energy against its polarisation, on the route where it's least, against the coercive fields along c of (111) HfO2 films with Ce, Y or Zr: 7.7 times as large on 5 values (mark 50%). This missed our marks. Films switch by nuclei and moving walls."], "members": [{"member": "Nb", "r²SCAN+rVV10": 162.5, "r²SCAN": 176.1, "PBEsol": 162.3, "LDA": 158.1, "HSE06": 193.0}, {"member": "Ta", "r²SCAN+rVV10": 164.6, "r²SCAN": 178.3, "PBEsol": 164.8, "LDA": 160.1, "HSE06": 195.1}, {"member": "V", "r²SCAN+rVV10": 155.0, "r²SCAN": 170.9, "PBEsol": 155.2, "LDA": 148.2, "HSE06": 188.6}, {"member": "P", "r²SCAN+rVV10": 172.6, "r²SCAN": 184.5, "PBEsol": 171.4, "LDA": 168.1, "HSE06": 202.7}], "agreement": {"margin": 2.0, "all methods": {"on_each_member's_sign": {"agree": 4, "disagree": 0}, "on_each_pair's_order": {"agree": 5, "disagree": 0, "too_close_to_tell": 1}}, "r²SCAN against r²SCAN+rVV10": {"on_each_member's_sign": {"agree": 4, "disagree": 0}, "on_each_pair's_order": {"agree": 6, "disagree": 0}, "mean_difference": 13.8, "mean_absolute_difference_as_percent_of_the_mean_size": 8.4, "mean_absolute_difference_in_changes_between_members_as_percent_of_their_mean_size": 22.0}, "PBEsol against r²SCAN+rVV10": {"on_each_member's_sign": {"agree": 4, "disagree": 0}, "on_each_pair's_order": {"agree": 6, "disagree": 0}, "mean_difference": -0.25, "mean_absolute_difference_as_percent_of_the_mean_size": 0.3, "mean_absolute_difference_in_changes_between_members_as_percent_of_their_mean_size": 8.4}, "LDA against r²SCAN+rVV10": {"on_each_member's_sign": {"agree": 4, "disagree": 0}, "on_each_pair's_order": {"agree": 5, "disagree": 0, "too_close_to_tell": 1}, "mean_difference": -5.05, "mean_absolute_difference_as_percent_of_the_mean_size": 3.1, "mean_absolute_difference_in_changes_between_members_as_percent_of_their_mean_size": 13.1}, "HSE06 against r²SCAN+rVV10": {"on_each_member's_sign": {"agree": 4, "disagree": 0}, "on_each_pair's_order": {"agree": 6, "disagree": 0}, "mean_difference": 31.2, "mean_absolute_difference_as_percent_of_the_mean_size": 19.0, "mean_absolute_difference_in_changes_between_members_as_percent_of_their_mean_size": 19.1}}}, {"quantity": "the barrier on the lowest free path found, in meV per formula unit", "methods_and_checks": ["DFT, from structures that the learned potential PET-MAD proposed. Each semilocal functional has its own relaxations, and any other method is a single point on those of r²SCAN+rVV10. A barrier is its top over the starting state, so it leaves out the larger climb from any lower structure on the way. On a free path the rows of atoms needn't reverse in step, so its barrier depends on the cell's size. The main method is r²SCAN+rVV10. The other methods have only the saddle that is highest in the main one. Barriers have no measured values. The nearest checks against measurements follow, for r²SCAN+rVV10. The steepest slope of a uniform reversal's energy against its polarisation, on the route where it's least, against the coercive fields along c of (111) HfO2 films with Ce, Y or Zr: 7.7 times as large on 5 values (mark 50%). This missed our marks. Films switch by nuclei and moving walls."], "members": [{"member": "Nb", "r²SCAN+rVV10": 58.0, "r²SCAN": 62.1, "PBEsol": 56.9, "LDA": 57.0}, {"member": "Ta", "r²SCAN+rVV10": 58.5, "r²SCAN": 62.5, "PBEsol": 57.4, "LDA": 57.5}, {"member": "V", "note": "Its own record lists a doubt. r²SCAN+rVV10 found no saddle near the free path's top, which was only relaxed across PET-MAD's path, and wasn't relaxed in other functionals. The free path's top lies at 1.25 eV a cell in PET-MAD and 1.48 in r²SCAN+rVV10, where an atom has moved 0.63 Å from the path. So the search is a poor guide here, and it wasn't tested that this saddle still joins the two states.", "r²SCAN+rVV10": 46.4}, {"member": "P", "note": "Its rows are in step at its top.", "r²SCAN+rVV10": 22.9, "r²SCAN": 24.3, "PBEsol": 17.3, "LDA": 13.4, "HSE06": 25.9}]}, {"quantity": "the polarisation that reverses by the tetragonal structure, in μC/cm²", "methods_and_checks": ["DFT, from structures that the learned potential PET-MAD proposed. Each semilocal functional has its own relaxations, and any other method is a single point on those of r²SCAN+rVV10. The nearest checks against measurements follow, for r²SCAN+rVV10. The polarisation by the tetragonal route, against spontaneous ones inferred from Y-doped HfO2 films: 12% off on 3 values (mark 20%). This met our marks. That polarisation, against √3 times the remanent one of (111) HfO2 films with Ce, Y or Zr: 2.1 times as large on 5 values (mark 20%); the changes are 46% off; 2 of 2 go the right way. This missed our marks. A remanent value counts only the part of a film that is polar and switches."], "members": [{"member": "Nb", "r²SCAN+rVV10": 53.8, "r²SCAN": 51.7, "PBEsol": 54.2, "LDA": 56.7}, {"member": "Ta", "r²SCAN+rVV10": 53.8, "r²SCAN": 51.7, "PBEsol": 54.1, "LDA": 56.6}, {"member": "V", "r²SCAN+rVV10": 49.7, "r²SCAN": 46.9, "PBEsol": 50.2, "LDA": 54.0}, {"member": "P", "r²SCAN+rVV10": 46.8, "r²SCAN": 44.7, "PBEsol": 47.3, "LDA": 50.0}], "agreement": {"margin": 0.3, "all methods": {"on_each_member's_sign": {"agree": 4, "disagree": 0}, "on_each_pair's_order": {"agree": 5, "disagree": 0, "too_close_to_tell": 1}}, "r²SCAN against r²SCAN+rVV10": {"on_each_member's_sign": {"agree": 4, "disagree": 0}, "on_each_pair's_order": {"agree": 5, "disagree": 0, "too_close_to_tell": 1}, "mean_difference": -2.27, "mean_absolute_difference_as_percent_of_the_mean_size": 4.5, "mean_absolute_difference_in_changes_between_members_as_percent_of_their_mean_size": 8.4}, "PBEsol against r²SCAN+rVV10": {"on_each_member's_sign": {"agree": 4, "disagree": 0}, "on_each_pair's_order": {"agree": 5, "disagree": 0, "too_close_to_tell": 1}, "mean_difference": 0.425, "mean_absolute_difference_as_percent_of_the_mean_size": 0.8, "mean_absolute_difference_in_changes_between_members_as_percent_of_their_mean_size": 2.8}, "LDA against r²SCAN+rVV10": {"on_each_member's_sign": {"agree": 4, "disagree": 0}, "on_each_pair's_order": {"agree": 5, "disagree": 0, "too_close_to_tell": 1}, "mean_difference": 3.3, "mean_absolute_difference_as_percent_of_the_mean_size": 6.5, "mean_absolute_difference_in_changes_between_members_as_percent_of_their_mean_size": 19.1}}}, {"quantity": "the polarisation that reverses across the cation planes, in μC/cm²", "methods_and_checks": ["DFT, from structures that the learned potential PET-MAD proposed. Each semilocal functional has its own relaxations, and any other method is a single point on those of r²SCAN+rVV10. The nearest checks against measurements follow, for r²SCAN+rVV10. The polarisation by the tetragonal route, against spontaneous ones inferred from Y-doped HfO2 films: 12% off on 3 values (mark 20%). This met our marks. That polarisation, against √3 times the remanent one of (111) HfO2 films with Ce, Y or Zr: 2.1 times as large on 5 values (mark 20%); the changes are 46% off; 2 of 2 go the right way. This missed our marks. A remanent value counts only the part of a film that is polar and switches."], "members": [{"member": "Nb", "r²SCAN+rVV10": 68.0, "r²SCAN": 69.3, "PBEsol": 67.7, "LDA": 67.3}, {"member": "Ta", "r²SCAN+rVV10": 68.0, "r²SCAN": 69.4}, {"member": "V", "r²SCAN+rVV10": 71.6, "r²SCAN": 73.5, "PBEsol": 71.2, "LDA": 69.9}, {"member": "P", "r²SCAN+rVV10": 74.3, "r²SCAN": 75.6, "PBEsol": 74.0, "LDA": 73.7}]}]}